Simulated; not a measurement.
{"material": "amorphous SiO₂/largely crystalline HfO₂ with an oxide layer of 75% Sn and 25% Nb", "family": "dipole layers between amorphous silica and largely crystalline hafnia", "design": {"dopant": "Sn", "codopant": "Nb", "share": 25}, "added_cations_1e14_per_cm2": {"Nb": 1.81, "Sn": 5.44}, "method": "Learned potentials made this structure. NEP89 quenched the two films, and PET-MAD relaxed them, and then, with every mass set to 25 u, melted the middle of the stack at 5000 K, held it at 3200 K for 4.5 ps, cooled it to 1400 K in 9 ps and then to 100 K, and relaxed it. r²SCAN at 500 eV (PAW, Γ point, dipole correction) then relaxed it for up to 12 steps, towards 0.12 eV/Å. Atoms tagged 0 stayed where the potentials put them, and those tagged 2 moved as one body. The undoped stacks' and crystalline oxides' values were calculated beforehand in the DFT code, with the same PAW files. A threshold shift is the vacuum step of a blank, which is the same stack with a layer of HfO₂, less this stack's.", "check_against_measurements": "This method missed its check: for six elements, differences between mean shifts were 0.32 V off, where 0.25 was allowed and predicting no change gives 0.44. That supports a large change's direction, and not its size. The other quantities are unchecked. No measured shift was compared for Nb. No measured shift was compared for Sn.", "limits": "There is no silicon channel, gate metal or fixed charge, and the layer was put at the interface by hand. The potentials have no explicit long-range electrostatics. PET-MAD's energies favour large dipoles more than r²SCAN's do, so it probably exaggerates differences between layers. The slab's free faces can set its gap. The melt's height is fixed by an assumed volume for each oxide, which the added thickness mostly repeats.", "note": "This is one small glass. Its step scatters from glass to glass by 0.6 to 1.2 V, depending on the layer, so only the mean of many is a prediction. A state's shares are as the DFT code divides it among the atoms, and another division would give other shares.", "zero_of_the_shifts": "The blank only adds HfO₂ to HfO₂, which should shift nothing, yet its vacuum step lies 0.26 ± 0.05 V from that of the stack with no layer, for an unknown cause. So the zero of these shifts is unsure by about that much, and those from the blank were mostly more negative than the measured ones. This layer's mean shift is negative from the blank and positive from the stack with no layer, so the calculation doesn't show which way it moves a threshold.", "threshold_shift_of_all_cells_V": {"mean": -0.129, "standard_error": 0.076, "cells": 112, "mean_from_the_stack_with_no_layer": 0.129}, "r2SCAN": {"vacuum_step_hafnia_less_silica_eV": -0.614, "slab_gap_eV": 2.886, "highest_filled_state_shares": {"Si": 0.0, "O": 0.94, "Hf": 0.05, "Sn": 0.0, "Nb": 0.0}, "lowest_empty_state_shares": {"Si": 0.02, "O": 0.55, "Hf": 0.04, "Sn": 0.3, "Nb": 0.09}, "threshold_shift_V": -0.347, "largest_force_left_eV_per_angstrom": 0.215, "dopants": {"Nb": {"effective_coordination_number": 4.23, "oxygen_bond_angstrom": 1.877, "share_of_its_oxygens_on_Si": 0.56, "share_of_its_oxygens_on_Hf": 0.33}, "Sn": {"effective_coordination_number": 4.99, "oxygen_bond_angstrom": 2.031, "share_of_its_oxygens_on_Si": 0.22, "share_of_its_oxygens_on_Hf": 0.65}}, "Si_O_Si_bridges": 42, "oxygens_on_one_Si": 13, "O_O_bonds": 0}, "structure_from_the_learned_potentials": {"cell_angstrom": [10.5, 10.5, 29.0], "elements": "Si O Si O O Si Si O Si O O O O Si O Si O O O O Si O Si O O Si Si Si O O O O Si O O Si O O O Si O O O Si O Si O O O O O O O Si Si O O O O O O O Si Si Si O Si O O Si O O Hf Hf Hf Hf Hf O O O Hf Hf O Hf Hf O O O O O O Hf O O O O O O Hf Hf O Hf O O O O O O Hf O O O Hf O Hf O Hf Hf O O O O O Hf O Hf O O O O O Hf Hf O Hf Hf O O O O O O O O O Sn O Sn Nb Sn O Nb O O Sn O O Sn O O O O O O O O Sn O O", "tags": "1111001010010000000001011110000101010010101000101011001100011111111100112221222221112211211212121111121211121212221211212212121212211221211121221111111111111111111111111", "positions_angstrom": [[7.536, 4.915, 8.827], [5.296, 2.96, 11.612], [1.764, 0.708, 11.962], [2.378, 10.125, 13.049], [0.617, 8.298, 5.539], [5.634, 7.336, 8.219], [6.115, 4.342, 11.362], [6.863, 6.361, 8.669], [9.909, 8.266, 11.448], [8.092, 10.269, 7.615], [0.619, 5.64, 5.674], [4.952, 7.932, 9.525], [3.835, 1.949, 5.048], [0.667, 4.243, 6.504], [4.625, 6.351, 7.393], [8.202, 0.136, 6.02], [4.425, 3.103, 7.29], [7.179, 9.641, 5.209], [0.771, 4.534, 8.103], [8.822, 2.155, 8.249], [4.677, 1.736, 8.128], [6.947, 3.998, 10.023], [8.435, 2.931, 6.882], [2.552, 8.912, 9.484], [9.174, 6.814, 11.443], [3.495, 5.577, 10.705], [3.836, 2.733, 10.978], [1.352, 7.004, 6.135], [7.817, 1.752, 5.898], [5.42, 7.312, 5.047], [9.778, 3.491, 6.182], [10.384, 8.686, 9.922], [3.579, 0.453, 5.691], [9.288, 7.753, 16.699], [2.006, 3.444, 6.072], [3.74, 8.388, 10.483], [9.753, 10.49, 5.54], [1.272, 7.04, 7.768], [3.177, 7.062, 11.318], [5.799, 8.831, 5.613], [3.227, 1.512, 11.858], [2.869, 7.014, 5.586], [0.872, 1.832, 12.698], [7.788, 0.97, 8.663], [6.238, 1.427, 8.452], [0.658, 9.84, 6.036], [9.037, 5.138, 9.391], [2.009, 0.063, 5.482], [0.765, 5.876, 10.302], [0.725, 9.852, 7.645], [7.862, 0.392, 10.133], [8.765, 9.286, 11.963], [3.978, 0.544, 7.269], [3.627, 3.347, 5.894], [0.133, 3.009, 16.628], [1.21, 0.313, 10.471], [5.976, 8.555, 7.206], [4.214, 4.76, 5.295], [7.401, 4.099, 7.405], [3.505, 0.807, 16.558], [0.667, 8.244, 12.447], [3.886, 2.094, 9.506], [9.771, 5.466, 10.799], [1.428, 5.808, 8.826], [8.031, 0.186, 11.703], [5.088, 5.48, 10.859], [1.084, 9.583, 9.287], [9.789, 4.267, 11.934], [4.566, 9.791, 5.13], [4.319, 6.324, 5.79], [8.956, 1.401, 12.205], [2.986, 5.594, 9.171], [6.728, 4.398, 22.421], [9.315, 2.645, 23.52], [4.064, 9.647, 23.512], [2.406, 4.518, 18.297], [9.317, 9.644, 23.517], [8.168, 0.898, 23.945], [5.318, 6.146, 21.937], [2.597, 6.147, 22.132], [1.481, 4.398, 22.424], [4.989, 6.182, 19.746], [3.885, 3.167, 17.826], [10.474, 2.542, 19.866], [9.314, 6.143, 23.519], [5.359, 4.4, 23.896], [1.195, 2.585, 18.164], [9.226, 4.25, 20.113], [0.108, 7.9, 23.886], [3.793, 7.88, 20.149], [8.44, 5.519, 15.26], [1.481, 7.898, 22.416], [3.449, 6.271, 18.22], [8.167, 4.398, 23.948], [5.023, 1.766, 14.143], [0.108, 4.393, 23.894], [3.862, 4.431, 19.974], [1.065, 7.68, 20.303], [2.201, 7.87, 18.721], [2.241, 0.701, 18.35], [3.861, 1.024, 19.633], [6.73, 7.892, 22.418], [1.03, 9.586, 17.948], [2.594, 2.65, 22.136], [6.376, 0.855, 20.249], [6.361, 5.868, 18.207], [5.37, 4.174, 15.541], [0.07, 2.64, 21.938], [4.991, 2.78, 19.813], [7.849, 6.144, 22.126], [6.374, 7.99, 19.902], [5.315, 2.656, 21.936], [6.731, 0.898, 22.418], [2.594, 9.648, 22.124], [9.785, 9.895, 16.634], [5.357, 0.899, 23.885], [4.625, 9.29, 16.407], [4.912, 9.645, 19.822], [8.168, 7.89, 23.945], [8.967, 1.607, 19.185], [7.843, 2.649, 22.131], [2.918, 7.901, 23.943], [0.879, 6.281, 18.1], [4.065, 2.649, 23.522], [8.719, 6.42, 18.869], [1.478, 0.897, 22.418], [8.345, 9.654, 18.123], [2.918, 0.896, 23.943], [8.435, 10.278, 15.234], [0.066, 9.649, 21.932], [5.358, 7.898, 23.889], [7.285, 0.912, 18.404], [10.089, 5.964, 16.287], [2.917, 4.401, 23.953], [4.066, 6.148, 23.522], [10.375, 6.014, 19.899], [5.317, 9.643, 21.929], [5.768, 10.081, 18.073], [1.294, 1.021, 20.215], [6.387, 4.484, 20.378], [0.073, 6.143, 21.939], [10.307, 1.391, 16.593], [0.108, 0.892, 23.892], [7.84, 9.645, 22.136], [3.157, 8.423, 15.226], [4.463, 0.101, 13.048], [6.51, 1.477, 16.427], [4.7, 2.382, 16.145], [9.796, 2.8, 13.168], [7.031, 4.408, 14.576], [6.655, 0.318, 12.566], [1.543, 8.327, 14.223], [10.356, 3.236, 14.874], [5.435, 9.816, 14.619], [7.737, 4.495, 18.8], [3.462, 9.37, 18.218], [2.97, 4.097, 11.238], [7.464, 7.778, 17.977], [6.886, 4.855, 12.656], [1.252, 4.296, 16.525], [9.41, 3.992, 17.335], [7.928, 2.654, 14.113], [6.542, 2.88, 18.467], [6.012, 7.964, 16.655], [0.828, 6.734, 14.913], [1.25, 4.446, 20.088], [6.969, 0.828, 14.572], [4.404, 9.476, 11.443], [0.542, 9.498, 15.074]]}, "structure_after_r2SCAN": {"cell_angstrom": [10.5, 10.5, 29.0], "elements": "Si O Si O O Si Si O Si O O O O Si O Si O O O O Si O Si O O Si Si Si O O O O Si O O Si O O O Si O O O Si O Si O O O O O O O Si Si O O O O O O O Si Si Si O Si O O Si O O Hf Hf Hf Hf Hf O O O Hf Hf O Hf Hf O O O O O O Hf O O O O O O Hf Hf O Hf O O O O O O Hf O O O Hf O Hf O Hf Hf O O O O O Hf O Hf O O O O O Hf Hf O Hf Hf O O O O O O O O O Sn O Sn Nb Sn O Nb O O Sn O O Sn O O O O O O O O Sn O O", "tags": "1111001010010000000001011110000101010010101000101011001100011111111100112221222221112211211212121111121211121212221211212212121212211221211121221111111111111111111111111", "positions_angstrom": [[7.532, 4.912, 8.808], [5.238, 2.984, 11.565], [1.598, 0.776, 11.866], [2.145, 10.179, 12.965], [0.617, 8.298, 5.539], [5.634, 7.336, 8.219], [6.051, 4.363, 11.282], [6.863, 6.361, 8.669], [9.722, 8.228, 11.331], [8.092, 10.269, 7.615], [0.619, 5.64, 5.674], [4.891, 7.953, 9.487], [3.835, 1.949, 5.048], [0.667, 4.243, 6.504], [4.625, 6.351, 7.393], [8.202, 0.136, 6.02], [4.425, 3.103, 7.29], [7.179, 9.641, 5.209], [0.771, 4.534, 8.103], [8.822, 2.155, 8.249], [4.677, 1.736, 8.128], [6.979, 3.995, 10.021], [8.435, 2.931, 6.882], [2.422, 8.849, 9.509], [9.028, 6.763, 11.307], [3.448, 5.566, 10.654], [3.775, 2.745, 10.943], [1.352, 7.004, 6.135], [7.817, 1.752, 5.898], [5.42, 7.312, 5.047], [9.778, 3.491, 6.182], [10.22, 8.701, 9.833], [3.579, 0.453, 5.691], [9.01, 7.879, 16.446], [2.006, 3.444, 6.072], [3.659, 8.358, 10.451], [9.753, 10.49, 5.54], [1.272, 7.04, 7.768], [3.153, 7.029, 11.308], [5.799, 8.831, 5.613], [3.093, 1.525, 11.764], [2.869, 7.014, 5.586], [0.736, 1.96, 12.525], [7.788, 0.97, 8.663], [6.238, 1.427, 8.452], [0.658, 9.84, 6.036], [9.056, 5.107, 9.282], [2.009, 0.063, 5.482], [0.721, 5.874, 10.301], [0.725, 9.852, 7.645], [7.886, 0.45, 10.145], [8.52, 9.153, 11.887], [3.978, 0.544, 7.269], [3.627, 3.347, 5.894], [0.028, 3.055, 16.497], [1.072, 0.333, 10.384], [5.976, 8.555, 7.206], [4.214, 4.76, 5.295], [7.401, 4.099, 7.405], [3.167, 0.903, 16.339], [0.505, 8.225, 12.293], [3.865, 2.082, 9.484], [9.71, 5.434, 10.725], [1.389, 5.816, 8.824], [7.878, 0.107, 11.705], [5.038, 5.447, 10.673], [0.983, 9.564, 9.273], [9.629, 4.239, 11.843], [4.566, 9.791, 5.13], [4.319, 6.324, 5.79], [8.867, 1.178, 12.388], [2.945, 5.615, 9.13], [6.188, 4.512, 22.206], [8.776, 2.759, 23.305], [3.525, 9.761, 23.297], [2.065, 4.656, 18.128], [8.778, 9.759, 23.302], [7.629, 1.012, 23.73], [4.779, 6.26, 21.722], [2.057, 6.261, 21.917], [0.942, 4.512, 22.208], [4.538, 6.311, 19.572], [3.594, 3.342, 17.61], [10.027, 2.673, 19.633], [8.775, 6.258, 23.304], [4.819, 4.515, 23.681], [0.933, 2.825, 18.12], [8.727, 4.344, 19.906], [-0.431, 8.014, 23.671], [3.338, 8.026, 19.977], [8.081, 5.582, 15.229], [0.942, 8.012, 22.201], [3.092, 6.425, 18.031], [7.627, 4.512, 23.732], [4.733, 1.815, 13.977], [-0.432, 4.507, 23.678], [3.398, 4.533, 19.777], [0.577, 7.771, 20.086], [1.799, 7.968, 18.564], [1.702, 0.792, 18.06], [3.4, 1.168, 19.381], [6.191, 8.007, 22.202], [0.599, 9.571, 17.821], [2.054, 2.764, 21.921], [5.923, 0.964, 20.028], [5.914, 5.98, 18.026], [5.034, 4.242, 15.302], [-0.47, 2.754, 21.722], [4.542, 2.88, 19.581], [7.309, 6.258, 21.911], [5.934, 8.058, 19.728], [4.776, 2.77, 21.721], [6.192, 1.012, 22.203], [2.054, 9.762, 21.909], [9.474, 9.885, 16.534], [4.818, 1.013, 23.67], [4.257, 9.37, 16.252], [4.414, 9.818, 19.622], [7.628, 8.005, 23.73], [8.656, 1.651, 18.745], [7.304, 2.764, 21.916], [2.378, 8.015, 23.728], [0.536, 6.316, 17.924], [3.525, 2.763, 23.307], [8.366, 6.43, 18.433], [0.939, 1.012, 22.203], [7.952, 9.666, 17.982], [2.378, 1.01, 23.728], [8.215, 10.644, 15.243], [-0.473, 9.763, 21.717], [4.819, 8.012, 23.674], [6.888, 0.969, 18.208], [9.745, 6.035, 16.198], [2.378, 4.515, 23.738], [3.527, 6.262, 23.307], [9.937, 6.1, 19.693], [4.778, 9.758, 21.714], [5.385, 10.106, 17.903], [0.783, 1.098, 19.962], [5.899, 4.616, 20.159], [-0.466, 6.257, 21.724], [10.608, 1.356, 16.537], [-0.432, 1.007, 23.676], [7.301, 9.759, 21.92], [2.824, 8.454, 15.114], [4.214, 0.104, 12.974], [6.124, 1.589, 16.28], [4.325, 2.482, 15.943], [9.594, 2.773, 13.079], [6.746, 4.474, 14.453], [6.462, 0.315, 12.473], [1.219, 8.33, 14.115], [10.105, 3.137, 14.779], [5.196, 9.874, 14.527], [7.263, 4.607, 18.609], [3.014, 9.508, 18.016], [2.908, 4.105, 11.196], [7.01, 7.866, 17.829], [6.726, 5.0, 12.568], [1.121, 4.32, 16.268], [9.266, 3.985, 17.156], [7.637, 2.75, 13.91], [6.187, 2.954, 18.32], [5.652, 8.029, 16.432], [0.494, 6.756, 14.793], [0.771, 4.588, 19.95], [6.677, 0.963, 14.446], [4.272, 9.477, 11.397], [0.179, 9.51, 14.907]]}, "run_times": ["melt and quench of 2 cells with the learned potential PET-MAD, 64 runs (169 atoms): 3,264 to 5,570 s each on 4 vCPUs (AMD EPYC, Intel Xeon).", "r²SCAN relaxation, 126 runs (169 atoms): 157 to 1,310 s each on 16 vCPUs (AMD EPYC, Intel Xeon).", "HSE06 single point, 3 runs (169 atoms): 434 to 859 s each on 16 vCPUs (AMD EPYC, Intel Xeon)."]}